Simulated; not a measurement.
{"formula": "Na2MnTi2Se6", "space_group": "C2/m", "property": "Bader charges", "method": {"name": "r²SCAN, with Bader's analysis of the density", "program": "our DFT code", "known_error": "In our tests on over 100 crystals, our DFT code's and VASP's mean charges of an element differed by 0.01 e in the median, and by about 0.3 e at most, in perchlorates, where our DFT code's match a calculation with all the electrons."}, "notes": ["A Bader charge is not an oxidation state: in a salt it's usually smaller, and in an alloy it also counts how the atoms share the space.", "Our own script averages the atoms' charges, and gives any maximum of the density on a bond between two like atoms of a non-metal or metalloid to those atoms.", "The remaining notes are on the crystal's structure and ground state.", "r²SCAN can choose the wrong magnetic order, or give one to a crystal that really has none."], "caution": "The crystal's structure or ground state is in some doubt; see the notes after the results.", "structure": {"cell": {"a": 6.444, "b": 11.285, "c": 7.296, "beta": 106.88}, "sites": [["Na", "4g", 0, 0.162, 0], ["Mn", "2c", 0, 0, 0.5], ["Ti", "4h", 0, 0.3324, 0.5], ["Se", "4i", 0.2768, 0, 0.2916], ["Se", "8j", 0.241, 0.1726, 0.7096]], "relaxed_in": "r²SCAN", "starting_structure": "a calculated one from the Alexandria database"}, "values": {"mean_charges_e": {"Na": 0.86, "Mn": 1.19, "Ti": 1.77, "Se": -1.07}, "mean_basin_volumes_Å3": {"Na": 9.6, "Mn": 12.0, "Ti": 9.8, "Se": 33.6}}, "ground_state": {"method": "r²SCAN", "program": "our DFT code", "energy_above_hull_meV_per_atom": 1, "magnetic_order": "ferromagnetic"}, "notes_on_the_results": {"notes": ["The remaining notes are on the crystal's structure and ground state.", "Without a U, the gap in r²SCAN of a compound with moments on an open d shell can be several times too narrow."]}, "run_times": {"this_property": ["Our DFT code, r²SCAN single point with Bader charges (11 atoms, 180 k-points, spin-polarised): 43 s on 16 vCPUs (Intel Xeon)."]}}